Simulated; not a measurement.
{"formula": "NbCrSi", "space_group": "P-62m", "property": "surface energy and work function", "of": {"face": "(1 1 -2 1)", "terminations": ["2 Si, with 2 Nb at 0.20 Å beneath it as cut", "CrSi, with Nb at 0.42 Å beneath it as cut"]}, "method": {"name": "r²SCAN on a slab", "program": "dft", "known_error": "In our r²SCAN tests on four faces of Fe and Ni, work functions were 0.25 to 1.0 eV too low, and Fe's mean surface energy matched measurement; other magnets' are untested."}, "notes": ["The slab was started in the crystal's magnetic order, and no other was tried at the face.", "The surface stress is rough: in our test on one face of a metal, it went from 0.8 to 1.9 N/m with the mesh and the thickness.", "The moments are sizes, for each element's outermost atoms, however deep those lie. Each is within a sphere whose radius is about 0.4 of its atom's shortest bond, so a change in that bond at the face changes the value by that alone.", "The cut breaks 16.5 Nb–Cr (2.85 to 2.97 Å), 12.8 Nb–Si (2.67 to 2.69 Å), 9.2 Cr–Si (2.41 to 2.49 Å), 7.3 Nb–Nb (3.37 Å) and 3.7 Cr–Cr (2.74 Å) bonds per nm², for the two new faces together.", "The slab's two sides differ, so its energy and stress are their means, and any pair of numbers is in the order of the terminations.", "The slab is bare and stoichiometric. A learned potential (PET-OMat) chose its cut and starting positions, from which r²SCAN relaxed it, with its middle held. A reconstruction may have been missed, and no other thickness was tried.", "The remaining notes are on the crystal's structure and ground state.", "r²SCAN puts the magnetic metals Cr, Fe and Co too low in energy beside many of their compounds, so one that has been made can seem unstable, most of all where that element is among its competing phases.", "r²SCAN can give a metal moments that are too large, or that the real one lacks, and can choose the wrong order."], "caution": "The crystal's structure or ground state is in some doubt; see the notes after the results.", "values": {"mean_surface_energy_J_per_m2": 2.19, "work_function_eV": [4.56, 4.47], "mean_tensile_surface_stress_averaged_over_directions_N_per_m": 1.5, "outer_atoms_move_out_from_slab_middle_A": [{"Si": 0.02}, {"Cr": -0.06, "Si": 0.17}], "moment_within_spheres_of_topmost_atoms_μB": [{"Nb": 0.47, "Cr": 2.92}, {"Nb": 0.55, "Cr": 3.17}], "their_moment_within_spheres_in_the_crystal_μB": [{"Nb": 0.31, "Cr": 2.36}, {"Nb": 0.31, "Cr": 2.36}]}, "structure": {"cell": {"a": 6.467, "c": 3.647}, "sites": [["Nb", "3f", 0.4158, 0, 0], ["Cr", "3g", 0.7553, 0, 0.5], ["Si", "1a", 0, 0, 0], ["Si", "2d", "1/3", "2/3", 0.5]], "relaxed_in": "r²SCAN", "starting_structure": "a calculated one from the Materials Project", "slab": {"atoms": 45, "thickness_A": 12.1, "surface_cell": {"a": 7.42, "b": 7.42, "gamma": 97.9}}}, "ground_state": {"method": "r²SCAN", "program": "dft", "energy_above_hull_meV_per_atom": 29, "magnetic_order": "ferromagnetic"}, "notes_on_the_results": {"notes": ["The remaining notes are on the crystal's structure and ground state.", "The crystal lies 29 meV per atom above another structure of this formula, one from our own calculations in space group Pnma."]}, "run_times": {"this_property": ["The learned potential PET-OMat, first guess at the structure, which DFT may not use (9 atoms): 9 s on 4 vCPUs (AMD EPYC).", "The learned potential PET-OMat, screening and relaxations of candidate slabs, 3 runs (at most 96 atoms): from 28 s (1 face) to 2.9 min (11 faces) on 16 vCPUs (AMD EPYC), summing to 4.2 min.", "r²SCAN relaxation in a fixed cell, 3 runs (spin-polarised, cell with vacuum): from 61 s (18 atoms, 60 k-points, 5 steps) to 2.9 min (45 atoms, 25 k-points, 6 steps) on 16 vCPUs (AMD EPYC), summing to 5.1 min.", "r²SCAN single point, 6 runs (spin-polarised): from 23 s (9 atoms, 1,458 k-points) to 3.6 min (45 atoms, 64 k-points, cell with vacuum) on 16 vCPUs (AMD EPYC), summing to 8.2 min.", "Together these used 4.7 vCPU-hours.", "These runs were for 3 cuts of its faces together."]}}